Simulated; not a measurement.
{"formula": "NaBa4Re3O12", "space_group": "Im-3m", "property": "refractive index and optical absorption", "method": {"name": "r²SCAN by independent particles, moved to HSE06's gap, without excitons, local fields, phonons or spin–orbit coupling", "program": "dft", "known_error": "In our tests on 54 crystals with direct gaps over 1.2 eV, it missed the refractive index measured below the gap by 3% on average, while Abbe numbers were about a quarter too high, and absorption near the edge was often only half the measured."}, "notes": ["The onsets share the error of HSE06's gap. In our tests on 150 semiconductors to which it gave 1 to 4 eV, HSE06 missed the measured gap by 0.3 eV on average, and was up to about 1 eV too narrow in ionic ones."], "caution": "Some of these results are doubtful; see the notes after them.", "structure": {"cell": {"a": 8.143}, "sites": [["Na", "2a", 0, 0, 0], ["Ba", "8c", 0.25, 0.25, 0.25], ["Re", "6b", 0, 0.5, 0.5], ["O", "12d", 0.25, 0, 0.5], ["O", "12e", 0.272, 0, 0]], "relaxed_in": "r²SCAN", "starting_structure": "a calculated one from the Alexandria database"}, "values": {"refractive_index_at_long_wavelengths": 3.33, "electronic_permittivity": 11.1, "refractive_index_at_589_nm": 2.81, "abbe_number": null, "onset_of_direct_absorption_at_1_per_μm_eV": 1.6, "onset_above_band_gap_eV": 0.03, "onset_of_direct_absorption_at_10_per_μm_eV": 1.63, "direct_absorption_at_589_nm_per_μm": 110, "efficiency_of_an_ideal_solar_cell_0.5_μm_thick_by_direct_absorption_percent": 28.1}, "ground_state": {"method": "r²SCAN", "program": "dft", "energy_above_hull_meV_per_atom": 54, "magnetic_order": "none"}, "notes_on_the_results": {"notes": ["Every transition is moved up by 0.94 eV, which makes the least direct gap 1.60 eV, as in HSE06. The band gap in HSE06 is 1.57 eV, and without phonons nothing is absorbed between the two. The calculated cell is nearly 4 copies of a smaller one, whose bands it folds together, so the least direct gap here may be an indirect gap of that smaller cell.", "The transition across r²SCAN's least direct gap, at N in this cell's folded zone, is weak: its Kane energy 2|p|²/m is 0.38 eV, as a mean over polarisations. No transition at that point up to 3.0 eV higher has a mean Kane energy of 1 eV. But absorption is strong just above that gap, so the transition across the least direct gap doesn't describe the edge.", "Up to 9 eV, the mean ε₂, smoothed by 0.1 eV, has peaks of 42 at 1.9 eV, 7.7 at 5.6 eV and 4.7 at 8.6 eV.", "Light of 589 nm lies above the direct gap, so the index there is the real part of a complex one, which we haven't tested and which can change fast with the wavelength. The index doesn't rise from 656 nm to 486, where it is 6.76 and 0.43, so it has no Abbe number.", "Sunlight (AM1.5G) offers 26.7 mA/cm² above the band gap of 1.57 eV, of which a film 500 nm thick on a mirror, with no reflection at its front, absorbs 24.1. With only the radiative loss of a perfect absorber with that gap, a film's efficiency would be 28.1%. That is as uncertain as the absorption near the edge.", "The shift exceeds the gap that it corrects, so the strength of the absorption near the edge is uncertain. If p, d or f levels of Re form a band edge, spin–orbit coupling mixes them, which can brighten a weak or forbidden transition, though not one that parity forbids.", "Spin–orbit coupling, which is left out, narrows the band gap by 0.07 eV, and may move the onsets by as much.", "The remaining notes are on the crystal's structure and ground state.", "At its size, the gap in r²SCAN is typically 20 to 40% too narrow, by our tests, and can be under half the real one."]}, "run_times": {"this_property": ["HSE06 single point (20 atoms, 4×4×4 k-mesh): 37 s on 16 vCPUs (Intel Xeon).", "r²SCAN single point with independent-particle optics (20 atoms, 5×5×5 k-mesh, 177 bands, k·p interpolation between the k-points): 36 s on 4 vCPUs (Intel Xeon).", "r²SCAN single point with independent-particle optics (20 atoms, 5×5×5 k-mesh, 1 k-point for the optics, 61 empty bands): 14 s on 4 vCPUs (Intel Xeon).", "Together these used 13 vCPU-minutes."]}}